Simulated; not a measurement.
{"series": "Wet etching by H₂O₂, as an oxidant, with 3 further water molecules: Si–H, with H or GeH₃ on the centre", "what_changes": "the number of GeH₃ groups on the centre", "about": "These values are gathered from the members' own records, and the series may have further members that aren't given here. A pair of members is compared in the methods that have both. The methods disagree on it if two put it in opposite orders, each by more than any stated margin, and it's otherwise too close to tell if one is within that margin. Signs are counted likewise. A percentage is null where the mean size is within the margin. Agreement between methods doesn't show that they're right.", "quantities": [{"quantity": "the free-energy barrier at 25 °C, in kJ/mol, as the largest rise from the separate reactants, their complex or an intermediate", "methods_and_checks": ["Each cluster is a free molecule, whose name gives the bond that breaks after a dash, or as atoms 1 and 2 of its SMILES, and one step's rate isn't a film's etch rate. The functionals' values are def2-TZVPD single points by PySCF 2.15.1, in SMD water unless another continuum is named, on B3LYP-D4's structures, which a learned potential proposed, and with B3LYP-D4's vibrations. Any CCSD(T) is Psi4 1.11's DLPNO, with MP2's correction to the basis limit and ωB97M-V's solvation. The separate reactants are the cluster alone, and the etchant with its waters, each at 1 mol/L but for water, which is pure. Every method's barrier is along the path whose top is the lowest found by ωB97M-V, though it may start from a minimum beside that path, and every method's highest free energy is on that same path, which needn't be the lowest by the other methods. These calculations missed their check against measurements. ωB97M-V's barriers are 13 kJ/mol (17%) off on average for molecules in water, and order 49 of 53 clearly different pairs rightly, but its differences are about as far off as the measured ones are large. Against films' etch rates it's 27 kJ/mol (30%) off for Si, Ge and their compounds, and 44 (54%) too low for metals' oxides. It orders only 24 of 35 clear pairs of films rightly, and wrongly makes nitride faster than silica in dilute HF, and Ge slower than Si in H₂O₂.", "In our oxidations by peroxides, ωB97M-V is on average 14 kJ/mol (about 12% of the barrier) above CCSD(T) at 100 highest saddles whose O–O is over 1.7 Å, by up to 49, but on average level with it at 292 shorter ones. So a barrier with a long O–O is probably too high, and its choice between two mechanisms with unlike O–O lengths is unreliable.", "The products' complex is the lowest oxidised form that was found, which may lie further steps beyond the last saddle."], "members": [{"member": "SiH₃–H", "note": "Oxidation in one step.", "ωB97M-V": 141.4, "PBE0-D3(BJ)": 127.7, "r²SCAN-D4": 99.3, "LC-ωPBE-D3(BJ)": 159.8, "CCSD(T)": 144.5, "ωB97M-V in C-PCM": 143.1}, {"member": "SiH₂(GeH₃)–H", "note": "Oxidation in several steps.", "ωB97M-V": 140.3, "PBE0-D3(BJ)": 124.9, "r²SCAN-D4": 94.3, "LC-ωPBE-D3(BJ)": 160.8, "CCSD(T)": 140.9, "ωB97M-V in C-PCM": 139.3}, {"member": "SiH(GeH₃)₂–H", "note": "Oxidation in several steps. Its record lists a doubt.", "ωB97M-V": 145.5, "PBE0-D3(BJ)": 131.4, "r²SCAN-D4": 100.6, "LC-ωPBE-D3(BJ)": 166.0, "ωB97M-V in C-PCM": 146.8}, {"member": "Si(GeH₃)₃–H", "note": "Oxidation in several steps.", "ωB97M-V": 146.3, "PBE0-D3(BJ)": 133.0, "r²SCAN-D4": 102.2, "LC-ωPBE-D3(BJ)": 167.3, "ωB97M-V in C-PCM": 150.1}], "agreement": {"margin": 4.0, "all methods": {"on_each_member's_sign": {"agree": 4, "disagree": 0}, "on_each_pair's_order": {"agree": 2, "disagree": 0, "too_close_to_tell": 4}}, "PBE0-D3(BJ) against ωB97M-V": {"on_each_member's_sign": {"agree": 4, "disagree": 0}, "on_each_pair's_order": {"agree": 3, "disagree": 0, "too_close_to_tell": 3}, "mean_difference": -14.1, "mean_absolute_difference_as_percent_of_the_mean_size": 9.9, "mean_absolute_difference_in_changes_between_members_as_percent_of_their_mean_size": null}, "r²SCAN-D4 against ωB97M-V": {"on_each_member's_sign": {"agree": 4, "disagree": 0}, "on_each_pair's_order": {"agree": 2, "disagree": 0, "too_close_to_tell": 4}, "mean_difference": -44.3, "mean_absolute_difference_as_percent_of_the_mean_size": 30.9, "mean_absolute_difference_in_changes_between_members_as_percent_of_their_mean_size": null}, "LC-ωPBE-D3(BJ) against ωB97M-V": {"on_each_member's_sign": {"agree": 4, "disagree": 0}, "on_each_pair's_order": {"agree": 4, "disagree": 0, "too_close_to_tell": 2}, "mean_difference": 20.1, "mean_absolute_difference_as_percent_of_the_mean_size": 14.0, "mean_absolute_difference_in_changes_between_members_as_percent_of_their_mean_size": null}, "ωB97M-V in C-PCM against ωB97M-V": {"on_each_member's_sign": {"agree": 4, "disagree": 0}, "on_each_pair's_order": {"agree": 3, "disagree": 0, "too_close_to_tell": 3}, "mean_difference": 1.45, "mean_absolute_difference_as_percent_of_the_mean_size": 1.4, "mean_absolute_difference_in_changes_between_members_as_percent_of_their_mean_size": null}, "CCSD(T) against ωB97M-V": {"on_each_member's_sign": {"agree": 2, "disagree": 0}, "on_each_pair's_order": {"agree": 0, "disagree": 0, "too_close_to_tell": 1}, "mean_difference": 1.85, "mean_absolute_difference_as_percent_of_the_mean_size": 1.3, "mean_absolute_difference_in_changes_between_members_as_percent_of_their_mean_size": null}}}, {"quantity": "the path's highest free energy above the separate reactants at 25 °C, in kJ/mol", "methods_and_checks": ["Each cluster is a free molecule, whose name gives the bond that breaks after a dash, or as atoms 1 and 2 of its SMILES, and one step's rate isn't a film's etch rate. The functionals' values are def2-TZVPD single points by PySCF 2.15.1, in SMD water unless another continuum is named, on B3LYP-D4's structures, which a learned potential proposed, and with B3LYP-D4's vibrations. Any CCSD(T) is Psi4 1.11's DLPNO, with MP2's correction to the basis limit and ωB97M-V's solvation. The separate reactants are the cluster alone, and the etchant with its waters, each at 1 mol/L but for water, which is pure. Every method's barrier is along the path whose top is the lowest found by ωB97M-V, though it may start from a minimum beside that path, and every method's highest free energy is on that same path, which needn't be the lowest by the other methods. These calculations missed their check against measurements. ωB97M-V's barriers are 13 kJ/mol (17%) off on average for molecules in water, and order 49 of 53 clearly different pairs rightly, but its differences are about as far off as the measured ones are large. Against films' etch rates it's 27 kJ/mol (30%) off for Si, Ge and their compounds, and 44 (54%) too low for metals' oxides. It orders only 24 of 35 clear pairs of films rightly, and wrongly makes nitride faster than silica in dilute HF, and Ge slower than Si in H₂O₂.", "In our oxidations by peroxides, ωB97M-V is on average 14 kJ/mol (about 12% of the barrier) above CCSD(T) at 100 highest saddles whose O–O is over 1.7 Å, by up to 49, but on average level with it at 292 shorter ones. So a barrier with a long O–O is probably too high, and its choice between two mechanisms with unlike O–O lengths is unreliable.", "The products' complex is the lowest oxidised form that was found, which may lie further steps beyond the last saddle."], "members": [{"member": "SiH₃–H", "ωB97M-V": 141.4, "PBE0-D3(BJ)": 127.7, "r²SCAN-D4": 99.3, "LC-ωPBE-D3(BJ)": 159.8, "CCSD(T)": 144.5, "ωB97M-V in C-PCM": 143.1}, {"member": "SiH₂(GeH₃)–H", "ωB97M-V": 140.3, "PBE0-D3(BJ)": 124.9, "r²SCAN-D4": 94.3, "LC-ωPBE-D3(BJ)": 160.8, "CCSD(T)": 140.9, "ωB97M-V in C-PCM": 139.3}, {"member": "SiH(GeH₃)₂–H", "ωB97M-V": 145.5, "PBE0-D3(BJ)": 131.4, "r²SCAN-D4": 100.6, "LC-ωPBE-D3(BJ)": 166.0, "ωB97M-V in C-PCM": 146.8}, {"member": "Si(GeH₃)₃–H", "ωB97M-V": 146.3, "PBE0-D3(BJ)": 133.0, "r²SCAN-D4": 102.2, "LC-ωPBE-D3(BJ)": 167.3, "ωB97M-V in C-PCM": 150.1}], "agreement": {"margin": 4.0, "all methods": {"on_each_member's_sign": {"agree": 4, "disagree": 0}, "on_each_pair's_order": {"agree": 2, "disagree": 0, "too_close_to_tell": 4}}, "PBE0-D3(BJ) against ωB97M-V": {"on_each_member's_sign": {"agree": 4, "disagree": 0}, "on_each_pair's_order": {"agree": 3, "disagree": 0, "too_close_to_tell": 3}, "mean_difference": -14.1, "mean_absolute_difference_as_percent_of_the_mean_size": 9.9, "mean_absolute_difference_in_changes_between_members_as_percent_of_their_mean_size": null}, "r²SCAN-D4 against ωB97M-V": {"on_each_member's_sign": {"agree": 4, "disagree": 0}, "on_each_pair's_order": {"agree": 2, "disagree": 0, "too_close_to_tell": 4}, "mean_difference": -44.3, "mean_absolute_difference_as_percent_of_the_mean_size": 30.9, "mean_absolute_difference_in_changes_between_members_as_percent_of_their_mean_size": null}, "LC-ωPBE-D3(BJ) against ωB97M-V": {"on_each_member's_sign": {"agree": 4, "disagree": 0}, "on_each_pair's_order": {"agree": 4, "disagree": 0, "too_close_to_tell": 2}, "mean_difference": 20.1, "mean_absolute_difference_as_percent_of_the_mean_size": 14.0, "mean_absolute_difference_in_changes_between_members_as_percent_of_their_mean_size": null}, "ωB97M-V in C-PCM against ωB97M-V": {"on_each_member's_sign": {"agree": 4, "disagree": 0}, "on_each_pair's_order": {"agree": 3, "disagree": 0, "too_close_to_tell": 3}, "mean_difference": 1.45, "mean_absolute_difference_as_percent_of_the_mean_size": 1.4, "mean_absolute_difference_in_changes_between_members_as_percent_of_their_mean_size": null}, "CCSD(T) against ωB97M-V": {"on_each_member's_sign": {"agree": 2, "disagree": 0}, "on_each_pair's_order": {"agree": 0, "disagree": 0, "too_close_to_tell": 1}, "mean_difference": 1.85, "mean_absolute_difference_as_percent_of_the_mean_size": 1.3, "mean_absolute_difference_in_changes_between_members_as_percent_of_their_mean_size": null}}}, {"quantity": "the free energy of the whole reaction with the neutral reagent, between separate molecules with no explicit water at 25 °C, in kJ/mol", "methods_and_checks": ["Each cluster is a free molecule, whose name gives the bond that breaks after a dash, or as atoms 1 and 2 of its SMILES, and one step's rate isn't a film's etch rate. The functionals' values are def2-TZVPD single points by PySCF 2.15.1, in SMD water unless another continuum is named, on B3LYP-D4's structures, which a learned potential proposed, and with B3LYP-D4's vibrations. Any CCSD(T) is Psi4 1.11's DLPNO, with MP2's correction to the basis limit and ωB97M-V's solvation. The separate reactants are the cluster alone, and the etchant with its waters, each at 1 mol/L but for water, which is pure.", "Against eight measured equilibria, ωB97M-V's net reactions are 28 kJ/mol (109%) too favourable for the four in which HF replaces a borate's OH, and 6 (47%) off on average for the rest."], "members": [{"member": "SiH₃–H", "ωB97M-V": -412.6, "PBE0-D3(BJ)": -406.2, "r²SCAN-D4": -408.1, "LC-ωPBE-D3(BJ)": -413.0, "CCSD(T)": -425.0, "ωB97M-V in C-PCM": -410.1}, {"member": "SiH₂(GeH₃)–H", "ωB97M-V": -407.2, "PBE0-D3(BJ)": -400.9, "r²SCAN-D4": -403.2, "LC-ωPBE-D3(BJ)": -407.7, "CCSD(T)": -419.1, "ωB97M-V in C-PCM": -404.7}, {"member": "SiH(GeH₃)₂–H", "ωB97M-V": -401.6, "PBE0-D3(BJ)": -395.4, "r²SCAN-D4": -398.2, "LC-ωPBE-D3(BJ)": -402.0, "CCSD(T)": -413.0, "ωB97M-V in C-PCM": -399.1}, {"member": "Si(GeH₃)₃–H", "ωB97M-V": -396.9, "PBE0-D3(BJ)": -390.2, "r²SCAN-D4": -393.1, "LC-ωPBE-D3(BJ)": -397.0, "CCSD(T)": -407.9, "ωB97M-V in C-PCM": -394.5}], "agreement": {"margin": 4.0, "all methods": {"on_each_member's_sign": {"agree": 4, "disagree": 0}, "on_each_pair's_order": {"agree": 6, "disagree": 0}}, "PBE0-D3(BJ) against ωB97M-V": {"on_each_member's_sign": {"agree": 4, "disagree": 0}, "on_each_pair's_order": {"agree": 6, "disagree": 0}, "mean_difference": 6.4, "mean_absolute_difference_as_percent_of_the_mean_size": 1.6, "mean_absolute_difference_in_changes_between_members_as_percent_of_their_mean_size": 3.0}, "r²SCAN-D4 against ωB97M-V": {"on_each_member's_sign": {"agree": 4, "disagree": 0}, "on_each_pair's_order": {"agree": 6, "disagree": 0}, "mean_difference": 3.92, "mean_absolute_difference_as_percent_of_the_mean_size": 1.0, "mean_absolute_difference_in_changes_between_members_as_percent_of_their_mean_size": 6.6}, "LC-ωPBE-D3(BJ) against ωB97M-V": {"on_each_member's_sign": {"agree": 4, "disagree": 0}, "on_each_pair's_order": {"agree": 6, "disagree": 0}, "mean_difference": -0.35, "mean_absolute_difference_as_percent_of_the_mean_size": 0.1, "mean_absolute_difference_in_changes_between_members_as_percent_of_their_mean_size": 2.3}, "CCSD(T) against ωB97M-V": {"on_each_member's_sign": {"agree": 4, "disagree": 0}, "on_each_pair's_order": {"agree": 6, "disagree": 0}, "mean_difference": -11.7, "mean_absolute_difference_as_percent_of_the_mean_size": 2.9, "mean_absolute_difference_in_changes_between_members_as_percent_of_their_mean_size": 8.9}, "ωB97M-V in C-PCM against ωB97M-V": {"on_each_member's_sign": {"agree": 4, "disagree": 0}, "on_each_pair's_order": {"agree": 6, "disagree": 0}, "mean_difference": 2.47, "mean_absolute_difference_as_percent_of_the_mean_size": 0.6, "mean_absolute_difference_in_changes_between_members_as_percent_of_their_mean_size": 0.6}}}]}